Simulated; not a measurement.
{"formula": "HfCoBi", "space_group": "F-43m", "property": "lattice thermal conductivity", "of": {"temperature_K": 300}, "method": {"name": "the phonons' Boltzmann equation with three-phonon, four-phonon and isotope scattering, and wave-like tunnelling between branches, on forces from r²SCAN", "program": "The DFT code, phono3py 4.13 and FourPhonon 1.3, with our own scripts for the force constants", "known_error": "In our test of r²SCAN near 300 K on 44 crystals that are bonded in three dimensions, it lay typically 13% above single crystals' measured values and 50% above polycrystals', and one in ten was off by a factor of 2."}, "notes": ["The conductivity is a mean over directions, for the perfect lattice as it is at 0 K, whether or not that survives to this temperature.", "The force constants were fitted to the forces in 78 randomly displaced supercells, with Born charges found by perturbation theory with r²SCAN.", "The strongest bonds set the cubic forces' share, which says little of a loosely held atom.", "The carriers' medians are weighted by the heat that each mode carries, and that of the free path needn't be the product of the other two. These medians follow whichever modes still carry the heat, so more scattering can raise them.", "Branches are counted from the lowest at each wavevector.", "The phonons' mesh has 4,913 wavevectors, and a listed mode's share of the heat is that of all its equivalent wavevectors together. The modes nearest Γ also stand for the longer waves that the mesh misses, so their shares, and those of the lowest frequencies, depend on the mesh.", "Tunnelling between branches is in the conductivity, and is left out of the shares of the heat and of the medians.", "The grains' walls are taken to scatter every phonon.", "The crystal is taken as perfectly ordered, and any mixing of its elements on one kind of site, as in a solid solution, would usually lower the conductivity, and greatly if their masses differ widely.", "Wavevectors q are in the reciprocal axes of the conventional cell.", "The vibrations are calculated without spin–orbit coupling, which can shift them with such heavy atoms."], "caution": "The crystal's structure or ground state is in some doubt; see the notes after the results.", "structure": {"cell": {"a": 6.151}, "sites": [["Hf", "4a", 0, 0, 0], ["Co", "4c", 0.25, 0.25, 0.25], ["Bi", "4b", 0.5, 0.5, 0.5]], "relaxed_in": "r²SCAN", "starting_structure": "a calculated one, made by putting other elements into a structure from the Materials Project or the Crystallography Open Database and relaxing it with the learned potential PET-OMat"}, "values": {"conductivity_W_per_m_K": 21, "isotopically_pure_conductivity_W_per_m_K": 21, "conductivity_in_100_nm_grains_W_per_m_K": 13, "frequency_below_which_heat_is_carried_in_100_nm_grains_cm-1": {"50%": 88, "90%": 138}, "percent_of_heat_by_the_lowest_three_branches_in_100_nm_grains": 81, "lattice_thermal_diffusivity_mm2_per_s": 10, "isochoric_heat_capacity_MJ_per_m3_K": 2.03, "heat_carriers": {"median_free_path_nm": 53, "median_speed_km_per_s": 2.3, "median_lifetime_ps": 20, "percent_of_heat_capacity_that_carries_half_the_heat": 5.0}, "frequency_below_which_heat_is_carried_cm-1": {"50%": 80, "90%": 128}, "percent_of_heat_by_frequency_cm-1": {"0 to 20": 6, "20 to 40": 15, "40 to 60": 13, "60 to 80": 16, "80 to 100": 24, "100 to 120": 13, "120 to 140": 7, "140 to 160": 5, "over 160": 2}, "percent_of_heat_by_branch": {"1": 21, "2": 29, "3": 37, "4": 8, "5": 2, "6": 2, "7 to 9": 1}, "modes_that_carry_the_most_heat": [{"branch": 3, "at": "q = (1/17, 1/17, 1/17)", "equivalent_wavevectors": 8, "frequency_cm-1": 23, "speed_km_per_s": 4.1, "lifetime_ps": 190, "percent_of_heat": 3.2}, {"branch": 3, "at": "q = (2/17, 0, 0)", "equivalent_wavevectors": 6, "frequency_cm-1": 29, "speed_km_per_s": 4.5, "lifetime_ps": 180, "percent_of_heat": 2.5}, {"branch": 3, "at": "q = (3/17, 1/17, 1/17)", "equivalent_wavevectors": 24, "frequency_cm-1": 46, "speed_km_per_s": 4.3, "lifetime_ps": 45, "percent_of_heat": 1.7}, {"branch": 2, "at": "q = (2/17, 0, 0)", "equivalent_wavevectors": 6, "frequency_cm-1": 14, "speed_km_per_s": 2.1, "lifetime_ps": 430, "percent_of_heat": 1.4}, {"branch": 1, "at": "q = (2/17, 0, 0)", "equivalent_wavevectors": 6, "frequency_cm-1": 14, "speed_km_per_s": 2.1, "lifetime_ps": 430, "percent_of_heat": 1.4}, {"branch": 3, "at": "q = (2/17, 2/17, 0)", "equivalent_wavevectors": 12, "frequency_cm-1": 38, "speed_km_per_s": 4.1, "lifetime_ps": 66, "percent_of_heat": 1.3}, {"branch": 1, "at": "q = (2/17, 2/17, 0)", "equivalent_wavevectors": 12, "frequency_cm-1": 20, "speed_km_per_s": 2.2, "lifetime_ps": 210, "percent_of_heat": 1.2}, {"branch": 3, "at": "q = (5/17, 3/17, 1/17)", "equivalent_wavevectors": 48, "frequency_cm-1": 78, "speed_km_per_s": 3.8, "lifetime_ps": 19, "percent_of_heat": 1.1}], "heat_capacity_weighted_anharmonic_linewidth_percent_of_frequency": 0.59, "cubic_forces_at_classical_thermal_displacements_percent_of_harmonic": 12, "four_phonon_percent_of_heat_carrying_phonons_scattering": 4, "tunnelling_percent_of_conductivity": 1}, "ground_state": {"method": "r²SCAN", "program": "dft", "energy_above_hull_meV_per_atom": 0, "magnetic_order": "none"}, "notes_on_the_results": {"notes": ["The conductivity would be 5% higher without four-phonon scattering, and 3% lower in the relaxation-time approximation.", "Our own correction for the longest sound waves, which phono3py's mesh samples poorly, gives 5% of the conductivity.", "By the fitted force constants, the lowest optical mode at Γ is 150 cm⁻¹, with 54% of its kinetic energy on Hf and 46% on Bi; and the lowest mode of the waves that double the cell, at X, is 71 cm⁻¹, moving the atoms mostly along the wavevector, with 50% of its kinetic energy on Hf and 50% on Bi. A mode can be low because its atoms are heavy, so these shares needn't show which atom is held most loosely.", "A separate calculation of its harmonic spectrum, by frozen waves, found no imaginary mode at its own wavevectors.", "The remaining notes are on the crystal's structure and ground state.", "Spin–orbit coupling narrows the gap in r²SCAN little, if at all. In our tests on such compounds of Pb, Bi or Po, that gap was typically 20 to 30% narrower than HSE06's, which may itself be too wide."]}, "run_times": {"this_property": ["Drawing of randomly displaced supercells: 1 s on 4 vCPUs (AMD EPYC).", "r²SCAN single point, 76 runs: from 22 s (24 atoms, 12 k-points) to 59 s (24 atoms, 24 k-points) on 4 vCPUs (AMD EPYC), summing to 47 min.", "r²SCAN single point, 6 runs (30 atoms): from 18 s (18 k-points) to 36 s (36 k-points) on 16 vCPUs (AMD EPYC), summing to 2.4 min.", "r²SCAN DFPT permittivity and Born charges with their ground state (3 atoms, 6×6×6 k-mesh, further k-points of its own for the field's response): 12 s on 4 vCPUs (AMD EPYC).", "phono3py and FourPhonon, phonon Boltzmann transport with three-phonon scattering and randomly sampled four-phonon processes, after a fit of force constants to given forces (3 atoms, 4,913 three-phonon q-points): 87 s on 16 vCPUs (AMD EPYC).", "Together these used 4.2 vCPU-hours."]}}